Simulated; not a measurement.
{"formula": "Na17Al5O16", "space_group": "Cm", "property": "elastic stiffness", "method": {"name": "r²SCAN, from the stresses under strains of about 1% with the atoms relaxed, at 0 K", "program": "dft", "known_error": "In our tests of r²SCAN on semiconductors and insulators without moments, the bulk modulus was typically 6% from the measured one (167 crystals), and the shear modulus 4%, mostly too high (57)."}, "notes": ["The constants are the independent ones, in Voigt's notation, with x along a and y in the plane of a and b.", "The first three moduli are a polycrystal's, as Hill's means of Reuss's and Voigt's bounds, and they give the sound speeds and the Debye temperature. The hydrostatic bulk modulus is a single crystal's, in the limit of zero pressure. The minimum conductivity is Cahill's estimate of what vibrations alone would carry in the same solid fully disordered, at high temperature, and isn't the crystal's.", "An elastically stable crystal can still have unstable vibrations.", "The remaining notes are on the crystal's structure and ground state.", "The gap in r²SCAN is typically 20 to 30% too narrow, by our tests."], "structure": {"cell": {"a": 5.938, "b": 32.829, "c": 5.947, "beta": 119.69}, "sites": [["Na", "2a", 0, 0, 0], ["Na", "4b", 0.0003, 0.0886, 0.2969], ["Na", "4b", 0.0041, 0.1762, 0.0231], ["Na", "4b", 0.035, 0.454, 0.4115], ["Na", "4b", 0.0352, 0.3622, 0.4347], ["Na", "4b", 0.0595, 0.2704, 0.4362], ["Na", "4b", 0.4478, 0.2245, 0.8621], ["Na", "4b", 0.4634, 0.0458, 0.8764], ["Na", "4b", 0.4625, 0.1369, 0.903], ["Al", "2a", 0.9991, 0, 0.4843], ["Al", "4b", 0.4985, 0.4098, 0.8148], ["Al", "4b", 0.4982, 0.3197, 0.4958], ["O", "2a", 0.2853, 0, 0.47], ["O", "2a", 0.7143, 0, 0.1852], ["O", "4b", 0.0059, 0.2165, 0.7182], ["O", "4b", 0.2108, 0.3143, 0.1977], ["O", "4b", 0.2139, 0.4069, 0.8313], ["O", "4b", 0.2803, 0.1855, 0.4718], ["O", "4b", 0.2831, 0.093, 0.1139], ["O", "4b", 0.4987, 0.4566, 0.6628], ["O", "4b", 0.4994, 0.3702, 0.6134]], "relaxed_in": "r²SCAN", "starting_structure": "a calculated one from the Materials Project"}, "values": {"bulk_modulus_GPa": 66.5, "shear_modulus_GPa": 38.7, "young_modulus_GPa": 97.2, "poisson_ratio": 0.26, "elastically_stable": true, "elastic_constants_GPa": {"C11": 116, "C12": 34.7, "C13": 38.2, "C22": 132, "C23": 43.6, "C33": 118, "C44": 34.3, "C55": 39.8, "C66": 36.9, "C15": 0.0, "C25": -1.9, "C35": -0.1, "C46": -0.6}, "density_g_per_cm3": 2.58, "hydrostatic_bulk_modulus_GPa": 66.3, "bulk_modulus_bounds_GPa": [66.3, 66.6], "shear_modulus_bounds_GPa": [38.5, 38.9], "universal_anisotropy_index": 0.05, "bulk_over_shear_modulus": 1.72, "young_moduli_along_x_y_z_GPa": [99.8, 112, 97.2], "linear_compressibilities_along_x_y_z_per_TPa": [5.66, 4.42, 4.99], "longitudinal_sound_speed_km_per_s": 6.77, "transverse_sound_speed_km_per_s": 3.87, "mean_sound_speed_km_per_s": 4.3, "debye_temperature_K": 542, "minimum_lattice_thermal_conductivity_W_per_m_K": 1.4}, "ground_state": {"method": "r²SCAN", "program": "dft", "energy_above_hull_meV_per_atom": 0, "magnetic_order": "none"}, "run_times": {"this_property": ["r²SCAN relaxation in a fixed cell for the elastic constants, 9 runs (38 atoms, 60 k-points): from 39 s (3 steps) to 94 s (6 steps) on 16 vCPUs (AMD EPYC), summing to 10 min."]}}